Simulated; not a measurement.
{"formula": "Co5Zn4", "space_group": "I4/mmm", "property": "Bader charges", "method": {"name": "r²SCAN, with Bader's analysis of the density", "program": "our DFT code", "known_error": "In our tests on over 100 crystals, our DFT code's and VASP's mean charges of an element differed by 0.01 e in the median, and by about 0.3 e at most, in perchlorates, where our DFT code's match a calculation with all the electrons."}, "notes": ["Sites are numbered by element in the order of the structure's list, and are given only where an element's atoms differ by 0.05 e or more.", "A Bader charge is not an oxidation state: in a salt it's usually smaller, and in an alloy it also counts how the atoms share the space.", "Our own script averages the atoms' charges, and gives any maximum of the density on a bond between two like atoms of a non-metal or metalloid to those atoms.", "The remaining notes are on the crystal's structure and ground state.", "r²SCAN puts the magnetic metals Cr, Fe and Co too low in energy beside many of their compounds, so one that has been made can seem unstable, most of all where that element is among its competing phases.", "r²SCAN can give a metal moments that are too large, or that the real one lacks, and can choose the wrong order."], "caution": "Some of these results are doubtful; see the notes after them.", "values": {"mean_charges_e": null}, "structure": {"cell": {"a": 7.712, "c": 3.64}, "sites": [["Co", "2a", 0, 0, 0], ["Co", "8h", 0.335, 0.335, 0], ["Zn", "8i", 0.3232, 0, 0]], "relaxed_in": "r²SCAN", "starting_structure": "a calculated one from the Alexandria database"}, "ground_state": {"method": "r²SCAN", "program": "our DFT code", "energy_above_hull_meV_per_atom": 98, "magnetic_order": "ferromagnetic"}, "notes_on_the_results": {"notes": ["A run for this analysis departs from the ground state's: the energy differs by over 25 meV per atom and a moment differs by 0.16 μB. So one of the two isn't converged, or they are in different states. For that reason its figures, which follow, don't count as the crystal's values.", "Bader charges, in e, as each element's mean: Co −0.04 and Zn +0.05.", "Where an element's atoms differ, their charges by site are: Co1 +0.01 and Co2 −0.05.", "The atoms' regions have mean volumes, in Å³, of: Co 11.9 and Zn 12.2.", "The remaining notes are on the crystal's structure and ground state.", "The search of magnetic orders also led to another form, with space group Fmmm and 12.10 Å³ per atom, which is 10 meV per atom lower, and which the energy above the hull doesn't count."]}, "run_times": {"this_property": ["Our DFT code, r²SCAN single point with Bader charges (9 atoms, 1,029 k-points, spin-polarised): 46 s on 16 vCPUs (Intel Xeon)."]}}